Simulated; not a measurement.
{"series": "Rh(C2H4)2*, on the clean faces of conductors", "what_changes": "the face", "about": "These values are gathered from the members' own records, and the series may have further members that aren't given here. A pair of members is compared in the methods that have both. The methods disagree on it if two put it in opposite orders, each by more than any stated margin, and it's otherwise too close to tell if one is within that margin. Signs are counted likewise. A percentage is null where the mean size is within the margin. Agreement between methods doesn't show that they're right.", "quantities": [{"quantity": "the energy of Rh(solid) + 4 CH4(g) → Rh(C2H4)2* + 4 H2(g), in eV", "methods_and_checks": ["Plane-wave PAW DFT. rev-vdW-DF2 made the structures and vibrations, from starts that learned potentials proposed, and r²SCAN+rVV10, optB88-vdW and RPBE are single points on those structures. optB88-vdW is close kin to rev-vdW-DF2, so their agreement shows little, and RPBE has no dispersion, so it binds large fragments too weakly. A star marks what is adsorbed. Each fragment is alone in its cell on a clean face, where a film that grows is crowded and rough. Energies are electronic, with no zero-point energy unless they say so. Against 9 binding energies of H, O and small molecules on Ru, Rh and Ir, derived from measurements, the mean absolute error was 0.33 eV (29% of the mean size) in rev-vdW-DF2, 0.49 (43%) in r²SCAN+rVV10, 0.33 (29%) in optB88-vdW and 0.29 (25%) in RPBE. In rev-vdW-DF2, all of them were too strong. RPBE's error is mostly that of NH₃ and two alkanes, which it binds too weakly or not at all. In rev-vdW-DF2, 7 differences between them of over 0.2 eV (0.61 on average) were 25% off, and 100% had the right sign. So rev-vdW-DF2 missed our pass mark (0.2 eV and 25%, with differences under 50% off and 85% right in sign). Trends between faces are barely tested. No measured case had a halogen, a precursor or a large ligand, or was on Mo or a compound. In all 26 whole reactions that were checked against tabulated enthalpies (of metal halides, carbonyls and RuO₄), all four methods put the way from the gaseous precursor to the film too far uphill, by a mean 1.6 to 1.9 eV a molecule (47% to 57% of the mean size). Their spread doesn't show this error, and how it's shared among the steps is unknown."], "members": [{"member": "MnP-type RhSi(011)", "rev-vdW-DF2": 2.74, "r²SCAN+rVV10": 2.96, "optB88-vdW": 2.68, "RPBE": 4.05}, {"member": "Rh(100)", "rev-vdW-DF2": 2.59, "r²SCAN+rVV10": 2.63, "optB88-vdW": 2.56, "RPBE": 4.04}, {"member": "Rh(111)", "rev-vdW-DF2": 3.5, "r²SCAN+rVV10": 3.62, "optB88-vdW": 3.42, "RPBE": 4.81}, {"member": "Rh(211)", "note": "It has a pose 0.15 eV lower in rev-vdW-DF2 that counts as broken, though its Rh–C distance is only 2.75 Å, so its energy depends on where a bond is taken to end. In DFT 2 of its 6 starts didn't stay whole, and the lowest of those became Rh(C2H4)* + C2H4*, so this minimum may be a high and short-lived one, whose energy is no guide to how strongly the face binds it.", "rev-vdW-DF2": 2.31, "r²SCAN+rVV10": 2.38, "optB88-vdW": 2.29, "RPBE": 3.82}, {"member": "RhAl(110)", "rev-vdW-DF2": 3.23, "r²SCAN+rVV10": 3.44, "optB88-vdW": 3.12, "RPBE": 4.32}], "agreement": {"margin": 0.05, "all methods but RPBE": {"on_each_member's_sign": {"agree": 5, "disagree": 0}, "on_each_pair's_order": {"agree": 10, "disagree": 0}}, "all methods": {"on_each_member's_sign": {"agree": 5, "disagree": 0}, "on_each_pair's_order": {"agree": 9, "disagree": 0, "too_close_to_tell": 1}}, "r²SCAN+rVV10 against rev-vdW-DF2": {"on_each_member's_sign": {"agree": 5, "disagree": 0}, "on_each_pair's_order": {"agree": 10, "disagree": 0}, "mean_difference": 0.132, "mean_absolute_difference_as_percent_of_the_mean_size": 4.6, "mean_absolute_difference_in_changes_between_members_as_percent_of_their_mean_size": 16.6}, "optB88-vdW against rev-vdW-DF2": {"on_each_member's_sign": {"agree": 5, "disagree": 0}, "on_each_pair's_order": {"agree": 10, "disagree": 0}, "mean_difference": -0.06, "mean_absolute_difference_as_percent_of_the_mean_size": 2.1, "mean_absolute_difference_in_changes_between_members_as_percent_of_their_mean_size": 7.6}, "RPBE against rev-vdW-DF2": {"on_each_member's_sign": {"agree": 5, "disagree": 0}, "on_each_pair's_order": {"agree": 9, "disagree": 0, "too_close_to_tell": 1}, "mean_difference": 1.33, "mean_absolute_difference_as_percent_of_the_mean_size": 46.4, "mean_absolute_difference_in_changes_between_members_as_percent_of_their_mean_size": 32.5}}}]}